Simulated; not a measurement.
{"formula": "NaNd2OsO6", "space_group": "P2_1/c", "property": "surface energy and band edges", "of": {"face": "(0 1 0)", "termination": "O, with O at 0.27 Å and Nd at 0.88 Å beneath it as cut"}, "method": {"name": "r²SCAN on a slab, with HSE06 for the band edges that are marked so", "program": "our DFT code", "known_error": "Magnets with a gap are untested, and on ten faces of other crystals ionisation energies were on average 0.8 eV too low in r²SCAN and 0.4 eV off in HSE06, and up to 1.7 and 1.1 too low."}, "notes": ["The slab was started in the crystal's magnetic order, and no other was tried at the face.", "The band edges are the crystal's own, and leave out the face's states in the gap.", "The moments are sizes, for each element's outermost atoms, however deep those lie. Each is within a sphere whose radius is about 0.4 of its atom's shortest bond, so a change in that bond at the face changes the value by that alone.", "The cut breaks 13.7 Nd–O (2.39 to 2.64 Å), 4.6 Na–O (2.28 Å) and 4.6 Os–O (1.98 Å) bonds per nm², for the two new faces together.", "The slab's atoms weren't shaken in DFT, so any distortion that orders the orbitals at the face may have been missed. In our tests with a U on six faces whose ions have a choice of orbitals, shaking lowered two surface energies, by 12 and 23%.", "The band edges leave out the 4f levels of Nd, which may really lie in the gap and set the ionisation energy or the affinity.", "The slab is bare and stoichiometric. A learned potential (PET-OMat) chose its cut and starting positions, from which r²SCAN relaxed it, with its middle held. A reconstruction may have been missed.", "The remaining notes are on the crystal's structure and ground state.", "Nd is calculated as trivalent, with its 4f electrons held in the core, so their moment and levels are left out. Its PAW file is pslibrary's, regenerated with an added f projector that was set by agreement with VASP.", "With spin–orbit coupling a gap in r²SCAN is usually too narrow, so it needn't be nearer the real one than the gap without.", "The ground state's values with spin–orbit coupling are our DFT code's without it, plus the changes that VASP finds in r²SCAN, since our DFT code can't add it with our PAW files that hold 4f electrons in the core.", "The magnetic orders were compared without spin–orbit coupling, which is strong on Os, and can change which is lowest.", "r²SCAN can choose the wrong magnetic order, or give one to a crystal that really has none."], "caution": "The crystal's structure or ground state is in some doubt; see the notes after the results.", "structure": {"cell": {"a": 5.52, "b": 5.935, "c": 9.6, "beta": 124.08}, "sites": [["Na", "2a", 0, 0, 0], ["Nd", "4e", 0.2259, 0.0716, 0.7471], ["Os", "2d", 0.5, 0, 0.5], ["O", "4e", 0.1564, 0.1742, 0.4486], ["O", "4e", 0.2678, 0.7189, 0.433], ["O", "4e", 0.3864, 0.0481, 0.2684]], "relaxed_in": "r²SCAN", "starting_structure": "a measured one from the Crystallography Open Database", "slab": {"atoms": 60, "thickness_A": 17.8, "surface_cell": {"a": 5.52, "b": 7.95, "gamma": 91.0}}}, "values": {"surface_energy_J_per_m2": 1.41, "ionisation_energy_eV": 4.97, "electron_affinity_eV": 3.52, "ionisation_energy_hse06_eV": 5.82, "electron_affinity_hse06_eV": 3.15, "gap_at_face_eV": 1.21, "filled_surface_states_above_valence_top_eV": 0.24, "tensile_surface_stress_averaged_over_directions_N_per_m": 0.0, "outer_atoms_move_out_from_slab_middle_A": {"O": -0.25}, "moment_within_spheres_of_topmost_atoms_μB": {"Os": 1.15}, "their_moment_within_spheres_in_the_crystal_μB": {"Os": 1.37}}, "ground_state": {"method": "r²SCAN", "program": "our DFT code", "energy_above_hull_meV_per_atom": 0, "magnetic_order_without_4f_moments": "antiferromagnetic"}, "notes_on_the_results": {"notes": ["Relaxing forms new Nd–O bonds of 2.21 Å in place of severed ones.", "The values leave out spin–orbit coupling, which takes the crystal's gap from 1.45 to 1.33 eV, and can move both band edges.", "Another cut of this face gives 1.41 J/m².", "The remaining notes are on the crystal's structure and ground state.", "The ground state's band edges weren't searched for again with spin–orbit coupling, so its gap with that may be too wide.", "Without a U, the gap in r²SCAN of a compound with moments on an open d shell can be several times too narrow."]}, "run_times": {"this_property": ["The learned potential PET-OMat, first guess at the structure, which DFT may not use (20 atoms): 9 s on 4 vCPUs (AMD EPYC).", "The learned potential PET-OMat, screening and relaxations of candidate slabs, 4 runs: from 1.9 min (at most 96 atoms, 1 face) to 8.6 min (at most 96 atoms, 14 faces) on 16 vCPUs (AMD EPYC), summing to 18 min.", "Our DFT code, r²SCAN relaxation in a fixed cell, 8 runs (spin-polarised, cell with vacuum): from 66 s (40 atoms, 9 k-points, 6 steps) to 4.6 min (120 atoms, 6 k-points, 6 steps) on 16 vCPUs (Intel Xeon), summing to 18 min.", "Our DFT code, r²SCAN single point, 22 runs (spin-polarised): from 20 s (20 atoms, 4×4×4 k-mesh) to 20 min (60 atoms, 100 k-points, cell with vacuum) on 16 vCPUs (Intel Xeon), summing to 66 min.", "Our DFT code, r²SCAN single point (120 atoms, 50 k-points, spin-polarised, cell with vacuum): 42 min on 32 vCPUs (Intel Xeon).", "Our DFT code, r²SCAN single point with band energies, 5 runs (spin-polarised): from 9 s (20 atoms, 36 k-points, bands at 1 k-point) to 5.5 min (120 atoms, 12 k-points, bands at 17 k-points, cell with vacuum) on 16 vCPUs (Intel Xeon), summing to 18 min.", "Our DFT code, HSE06 single point with band energies (20 atoms, 36 k-points, bands at 5 k-points, spin-polarised): 8.7 min on 16 vCPUs (Intel Xeon).", "Our DFT code, HSE06 single point (80 atoms, 4 k-points, spin-polarised, cell with vacuum): 2.8 h on 32 vCPUs (Intel Xeon).", "Our DFT code, HSE06 single point, 3 runs (40 atoms, spin-polarised, cell with vacuum): from 26 min (6 k-points) to 41 min (9 k-points) on 16 vCPUs (Intel Xeon), summing to 95 min.", "Together these used 173 vCPU-hours.", "These runs were for 6 cuts of its faces together."]}}